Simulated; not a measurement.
{"formula": "TaVMoO6", "space_group": "P-31c", "property": "Bader charges", "method": {"name": "r²SCAN+U (U = 1 eV on V and 2.7 eV on Mo), with Bader's analysis of the density", "program": "our DFT code", "known_error": "In our tests on over 100 crystals, our DFT code's and VASP's mean charges of an element differed by 0.01 e in the median, and by about 0.3 e at most, in perchlorates, where our DFT code's match a calculation with all the electrons."}, "notes": ["A Bader charge is not an oxidation state: in a salt it's usually smaller, and in an alloy it also counts how the atoms share the space.", "Our own script averages the atoms' charges, and gives any maximum of the density on a bond between two like atoms of a non-metal or metalloid to those atoms.", "Electrons between the atoms, as in an electride, count as an atom's unless the density has a maximum there.", "The values leave out spin–orbit coupling.", "The remaining notes are on the crystal's structure and ground state.", "r²SCAN+U can choose the wrong magnetic order, or give one to a crystal that really has none."], "caution": "The crystal's structure or ground state is in some doubt; see the notes after the results.", "structure": {"cell": {"a": 5.058, "c": 8.998}, "sites": [["Ta", "2c", "1/3", "2/3", 0.25], ["V", "2d", "2/3", "1/3", 0.25], ["Mo", "2b", 0, 0, 0], ["O", "12i", 0.0034, 0.335, 0.1311]], "relaxed_in": "r²SCAN+U (U = 1 eV on V and 2.7 eV on Mo)", "starting_structure": "a calculated one from the Alexandria database"}, "values": {"mean_charges_e": {"Ta": 2.99, "V": 1.97, "Mo": 2.42, "O": -1.23}, "mean_basin_volumes_Å3": {"Ta": 8.9, "V": 7.7, "Mo": 10.8, "O": 12.1}}, "ground_state": {"method": "r²SCAN+U", "program": "our DFT code", "energy_above_hull_meV_per_atom": 74, "magnetic_order": "ferromagnetic", "kind_of_order_is_decided_in_this_method": false}, "notes_on_the_results": {"notes": ["The remaining notes are on the crystal's structure and ground state.", "The magnetic order is undecided, since the lowest states are too close to rank with confidence.", "The gap depends on the order: in r²SCAN+U and on the same k-points, another state, with opposed spins and no net moment, has a gap of 0.77 eV.", "The V and Mo ions lie on a symmetry axis and, by a rough count from the net moment, may have their d level partly filled, and no run started from a Jahn–Teller distortion that alternates from ion to ion. So r²SCAN+U could have missed a gap that needs such a distortion, or an order of the orbitals or charges.", "The crystal comes out as a metal with its U, which suits insulators: a U favours moments, and an order of charges or orbitals that would open a gap can be missed."]}, "run_times": {"this_property": ["Our DFT code, r²SCAN+U single point with Bader charges (18 atoms, 768 k-points, spin-polarised): 44 s on 16 vCPUs (AMD EPYC)."]}}